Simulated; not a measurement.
{"formula": "KSr2TiCl8", "space_group": "P2/m", "property": "band gap", "method": {"name": "HSE06, without phonons or spin–orbit coupling", "program": "dft", "known_error": "In our tests on 44 magnetic insulators of 3d metals, HSE06 missed the measured gap, mostly an edge of absorption, by 0.7 eV on average, and was usually too wide."}, "notes": ["The least direct gap is taken within one spin.", "Excitations within a partly filled d shell can absorb light far below this gap.", "Coordinates of k are in the reciprocal axes of the conventional cell.", "The remaining notes are on the crystal's structure and ground state.", "r²SCAN+U+rVV10 can choose the wrong magnetic order, or give one to a crystal that really has none.", "A U can give moments to a compound with one d electron that really has none, as it does the metal SrVO₃, and VO₂, whose ions really pair."], "caution": "The crystal's structure or ground state is in some doubt; see the notes after the results.", "values": {"band_gap_eV": 2.78, "gap_type": "indirect, but nearly direct", "valence_top_at": "zone-boundary point k = (0, 0.5, 0)", "conduction_bottom_at": "Γ", "least_direct_gap_eV": 2.8, "least_direct_gap_at": "zone-boundary point k = (0, 0.5, 0)", "sizes_of_the_largest_moments_within_atomic_spheres_μB": {"Ti": 0.83}}, "structure": {"cell": {"a": 6.259, "b": 8.712, "c": 6.471, "beta": 89.8}, "sites": [["K", "1a", 0, 0, 0], ["Sr", "2l", 0.5, 0.2554, 0.5], ["Ti", "1b", 0, 0.5, 0], ["Cl", "2m", 0.2554, 0, 0.624], ["Cl", "2n", 0.2293, 0.5, 0.6804], ["Cl", "4o", 0.2282, 0.3017, 0.1423]], "relaxed_in": "r²SCAN+U+rVV10 (U = 1.4 eV on Ti)", "starting_structure": "a calculated one from the Alexandria database"}, "ground_state": {"method": "r²SCAN+U+rVV10", "program": "dft", "energy_above_hull_meV_per_atom": 83, "band_gap_eV": 1.75, "magnetic_order": "ferromagnetic", "kind_of_order_is_decided_in_this_method": false}, "notes_on_the_results": {"notes": ["Both edges belong to the majority spin.", "The remaining notes are on the crystal's structure and ground state.", "The magnetic order is undecided, since the lowest states are too close to rank with confidence.", "The gap depends on the order: in r²SCAN+U+rVV10 and on the same k-points, another state, with opposed spins and no net moment, has a gap that is 0.15 eV wider."]}, "run_times": {"this_property": ["HSE06 single point with band energies (12 atoms, 24 k-points, bands at 4 k-points, spin-polarised): 27 s on 16 vCPUs (Intel Xeon)."]}}